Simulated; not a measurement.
{"formula": "Hf2TaRh", "space_group": "P4/mmm", "property": "optical response and colour of a metal", "method": {"name": "r²SCAN", "program": "dft", "known_error": "In our tests on 21 metals, its reflectance near 633 nm missed the measured one by 4 percentage points in the median, but by 19 to 28 in copper, TiN and AuAl₂, and in an earlier test by 38 in VN."}, "notes": ["The spectrum is that of independent particles, without local fields or spin–orbit coupling. The free electrons' damping isn't calculated, but taken as 0.1 eV. The transitions between bands are smeared by 0.1 eV, and their lifetimes, which would smooth peaks and dips, are left out.", "A reflectance is a flat surface's at normal incidence, and the colour is that of its mirror reflection in daylight. They and ε are means over polarisations. The film is free-standing and has that mean ε, and the sunlight is AM1.5G. The sphere is far smaller than the wavelength, and a value for a range is a mean over photon energy.", "The lowest plasmon is taken as the first energy at which ε₁ rises through zero with an ε₂ under 2, or under 5 if that zero is sharp. The strongest peak of energy loss can lie far higher. Over 8 eV ε₁ often grazes zero, so the plasmon can be many eV wide, and another zero could have counted. Its energy hasn't been tested against measurement."], "structure": {"cell": {"a": 3.254, "c": 6.97}, "sites": [["Hf", "2g", 0, 0, 0.2659], ["Ta", "1c", 0.5, 0.5, 0], ["Rh", "1d", 0.5, 0.5, 0.5]], "relaxed_in": "r²SCAN", "starting_structure": "a calculated one from the Alexandria database"}, "values": {"unscreened_plasma_energy_of_free_electrons_eV": 4.86, "least_unscreened_plasma_energy_over_polarisations_eV": 3.11, "polarisation_of_plasmon_and_onset": "across c", "lowest_plasmon_eV": 19.48, "interband_onset_eV": null, "reflectance_percent": {"450 nm": 45, "550 nm": 57, "633 nm": 61, "650 nm": 62}, "permittivity_at_633_nm": {"ε1": -6.2, "ε2": 17}, "interband_ε2": {"0.5 eV": 85, "0.75 eV": 62, "1 eV": 47, "1.25 eV": 33, "1.5 eV": 28, "2 eV": 17, "3 eV": 13, "5 eV": 11}, "plasmonic_quality_−ε1/ε2_at_633_nm": 0.36, "colour_CIELAB": {"L*": 80, "a*": -1, "b*": 11, "C*": 11}, "sunlight_absorbed_by_an_opaque_piece_percent": 37, "daylight_through_a_10_nm_film_percent": 29, "width_of_hyperbolic_range_eV": 0.0, "absorption_of_a_small_sphere_in_water_um2_per_um3": {"400 to 700 nm": 18, "700 to 1350 nm": 4.2}, "mean_interband_ε2_from_800_to_2500_nm": 48}, "ground_state": {"method": "r²SCAN", "program": "dft", "energy_above_hull_meV_per_atom": 32, "magnetic_order": "none"}, "notes_on_the_results": {"notes": ["The free electrons' plasma energy is 4.86 eV (5.5 across c and 3.1 along c). The plasmon is given for light polarised across c, where the crystal conducts best. That polarisation's ε₁ first rises through zero at 2.90 eV, but with an ε₂ of 9.6 that is too damped to count as a plasmon. The lowest zero that is sharp, or has little loss, is the plasmon at 19.48 eV.", "For light polarised across c, the ε₂ of the transitions between bands is already over 1 at 0.3 eV, the lowest energy that is looked at, so no onset is given. A clear window, in which it stays under 1 just above the plasmon, is looked for only where the plasmon lies under 5 eV.", "At 633 nm, by axis, ε is −11 + 16i across c and 3.5 + 19i along c. Depending on the polarisation, it reflects 66% across c and 50% along c, a contrast of 17 points by the unrounded values.", "The absorption of a small sphere of it in water has no strong, clear peak between 0.5 and 5 eV, but rises to 44 μm² per μm³ by 5 eV. The sphere's plasmon needs ε₁ near −3.5 and a small ε₂.", "From 1.35 eV to 2.90 eV, ε₁ is negative for one polarisation and positive for another, and that is the widest of several such stretches. But to count as hyperbolic it has to be larger in size than ε₂ in both, and no such range is 0.05 eV wide. Within that stretch it comes nearest at 2.61 eV, where ε is −2.8 + 10i across c and 4.3 + 16i along c."]}, "run_times": {"this_property": ["r²SCAN single point with independent-particle optics (4 atoms, 784 k-points, 196-point k-mesh for the optics, 86 bands, k·p interpolation between the k-points): 22 s on 4 vCPUs (AMD EPYC)."]}}